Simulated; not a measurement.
{"formula": "CaAl2", "space_group": "Fd-3m", "property": "relaxed structure and ground state", "method": {"name": "r²SCAN+D4", "program": "dft", "in_general": "The crystal is relaxed with density functional theory in a plane-wave PAW code, using r²SCAN+D4, with spin. That is r²SCAN, a meta-GGA functional, with the D4 correction for dispersion forces. DFT starts from a learned potential's guess (PET-MAD or PET-OMat) where that lies near the starting structure, and from the starting structure too where the guess goes far. A few collinear magnetic orders are tried wherever a moment survives, and the relaxation keeps the starting symmetry unless such an order lowers it. All this is at 0 K, for perfectly ordered crystals, without zero-point energy, spin–orbit coupling or a Hubbard U. D4 adds an attraction between pairs of atoms, whose strength goes by their elements, their numbers of neighbours and their estimated charges, and a term for triples. For many elements the pairs' strength can change abruptly with the number of neighbours, which put steps of up to 40 meV per atom in the energies of their measured crystals as we scaled the cells. Such steps turned up with Be, Na, Mg, K, Ca, Cr, Mn, Fe, Co, Ni, Rb, Sr, Tc, Ru, Pd, In, Sn, Cs, Ba, Eu, Re, Os, Tl and Pb, though seldom with some of them. Smaller ones, of up to about 7 meV per atom, also turned up with some of the other elements, most often Mo and W."}, "notes": ["The dispersion term of r²SCAN+D4 can change abruptly with an atom's number of neighbours. As we scaled measured crystals' cells, this put steps of up to 25 meV per atom in the energies of some with Ca. We didn't check this crystal or its elements' references for such a step. One could make its cell and energy wrong."], "values": {"volume_Å3_per_atom": 21.0, "density_g_per_cm3": 2.48, "formation_energy_eV_per_atom": -0.343, "band_gap_eV": 0.0, "magnetic_order": "none"}, "structure": {"origin_choice": 2, "cell": {"a": 7.958}, "sites": [["Ca", "8a", 0.125, 0.125, 0.125], ["Al", "16d", 0.5, 0.5, 0.5]], "relaxed_in": "r²SCAN+D4", "starting_structure": "a measured one from the Crystallography Open Database", "before_relaxation": {"space_group": "Fd-3m", "origin_choice": 2, "cell": {"a": 8.02}, "sites": [["Ca", "8a", 0.125, 0.125, 0.125], ["Al", "16d", 0.5, 0.5, 0.5]]}}, "measured": ["Measured at an unlisted temperature: a = 8.020 Å (Zeitschrift für Kristallographie 100, 540, 1939; COD 1010450). Cells that old were often given in kX units, and so may be 0.2% too short. The relaxed volume is 2.3% smaller."], "notes_on_the_results": {"notes": ["Relaxed CaAl₂: space group Fd-3m, 6 atoms in the primitive cell, 21.00 Å³ per atom, 2.48 g/cm³", "Neighbours: Ca has 12 Al at 3.30 Å and 4 Ca at 3.45 Å. Al has 6 Al at 2.81 Å and 6 Ca at 3.30 Å [icosahedron].", "Formation energy: −0.343 eV per atom, from fcc Ca (space group Fm-3m) and fcc Al (space group Fm-3m).", "Magnetism: no moments. No lower state came from starting with parallel or opposed spins.", "Band gap (r²SCAN+D4): none, so it is a metal. The density of states at the Fermi level, averaged over about 0.1 eV, is 0.41 per eV per atom."]}, "run_times": {"this_calculation": ["r²SCAN+D4 single point, 8 runs (6 atoms): from 1 s (7×7×7 k-mesh, light settings) to 7 s (7×7×7 k-mesh, spin-polarised, light settings) on 4 vCPUs, summing to 33 s.", "r²SCAN+D4 single point, 3 runs (12 atoms, spin-polarised, light settings): from 6 s (256 k-points) to 9 s (216 k-points) on 16 vCPUs, summing to 22 s.", "r²SCAN+D4 relaxation (6 atoms, 7×7×7 k-mesh, 4 steps): 10 s on 4 vCPUs (AMD EPYC).", "r²SCAN+D4 single point with band energies (6 atoms, 7×7×7 k-mesh, bands at 72 k-points): 3 s on 4 vCPUs (AMD EPYC).", "Together these used 8.9 vCPU-minutes."]}}